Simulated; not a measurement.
{"formula": "Sr5As2OS", "space_group": "P4/mmm", "property": "relaxed structure and formation energy", "method": {"name": "r²SCAN+rVV10", "program": "dft"}, "notes": ["A learned potential took the relaxation's first steps, and DFT finished it. No distortion of lower symmetry was looked for, except any that an order of spins or orbitals brings, so the crystal may be unstable against one.", "The hull is built from a list of measured and predicted phases of these elements, in the same method. Most of those were relaxed by a learned potential and then loosely by DFT, which in a few left the potential's cell as it was.", "A label such as Sr1 counts that element's sites, in the structure's order.", "Our list of phases has no other structure of this formula, so none was compared.", "The gap in r²SCAN+rVV10 is typically 20 to 30% too narrow, by our tests."], "values": {"formation_energy_eV_per_atom": -1.951, "energy_above_hull_meV_per_atom": 66, "cohesive_energy_eV_per_atom": 4.37, "band_gap_eV": 1.44, "gap_is_direct": true, "least_direct_gap_eV": 1.44, "density_g_per_cm3": 4.21, "volume_Å3_per_atom": 27.88, "magnetic_order": "none", "dimensions_of_bonding": 3, "is_polar": false, "nearest_neighbours_Å": {"Sr–O": 2.37, "Sr–S": 2.83, "Sr–As": 3.29}, "neighbours": {"Sr1": "2 As at 3.31 Å and 4 S at 3.35 Å [SrAs₂S₄ octahedron]", "Sr2": "2 O at 2.37 Å (180° apart) and 4 As at 3.29 Å [SrO₂As₄ octahedron]", "Sr3": "1 O at 2.77 Å, 1 S at 2.83 Å (O–Sr–S 180°) and 4 As at 3.38 Å [SrOSAs₄ octahedron, angles 82 to 98°]", "As": "9 Sr (4 at 3.29, 1 at 3.31 and 4 at 3.38 Å)", "O": "6 Sr (4 at 2.37 and 2 at 2.77 Å)", "S": "6 Sr (2 at 2.83 and 4 at 3.35 Å, the nearest two 180° apart)"}, "shortest_distances_of_other_pairs_Å": {"Sr–Sr": 3.35}, "lowest_mixture_of_other_formulas": [{"formula": "Sr4As2O", "space_group": "I4/mmm", "share_of_atoms": 0.778, "formation_energy_eV_per_atom": -1.882, "structure_is_from": "the Materials Project"}, {"formula": "SrS", "space_group": "Fm-3m", "share_of_atoms": 0.222, "formation_energy_eV_per_atom": -2.489, "structure_is_from": "the Materials Project"}], "energy_above_that_mixture_meV_per_atom": 66}, "structure": {"cell": {"a": 4.734, "c": 11.2}, "sites": [["Sr", "1a", 0, 0, 0], ["Sr", "2e", 0, 0.5, 0.5], ["Sr", "2h", 0.5, 0.5, 0.2523], ["As", "2g", 0, 0, 0.2956], ["O", "1d", 0.5, 0.5, 0.5], ["S", "1c", 0.5, 0.5, 0]], "relaxed_in": "r²SCAN+rVV10", "before_relaxation": {"source": "a calculated one from the Alexandria database", "space_group": "P4/mmm", "cell": {"a": 4.79, "c": 11.297}, "sites": [["Sr", "1a", 0, 0, 0], ["Sr", "2e", 0, 0.5, 0.5], ["Sr", "2h", 0.5, 0.5, 0.2509], ["As", "2g", 0, 0, 0.2949], ["O", "1d", 0.5, 0.5, 0.5], ["S", "1c", 0.5, 0.5, 0]]}}, "notes_on_the_results": {"notes": ["Through its 2 As and 4 S, Sr1 shares edges with 12 Sr, and corners with 12 Sr (Sr–As/S–Sr 134 to 180°). Through its 4 As and 2 O, Sr2 shares faces with 8 Sr, edges with 2 Sr, and corners with 14 Sr (Sr–O/As–Sr 127 to 180°). Through its 4 As, 1 O and 1 S, Sr3 shares faces with 4 Sr, edges with 8 Sr, and corners with 14 Sr (Sr–O/S/As–Sr 127 to 180°).", "The formation energy is relative to fcc Sr (ferromagnetic in r²SCAN+rVV10, unlike the real metal; the moments lower that metal by about 8 meV per Sr atom), grey As, O₂ molecules and orthorhombic S₈.", "No moments survive from a start with parallel spins.", "The band gap is direct, at Γ."], "on_the_method": {"known_error": "On compounds with a large volume per atom in our tests, it missed measured formation enthalpies by 0.06 eV per atom and volumes by 1.7% on average. Its competing phases and elements may have used any of our builds. Put on one zero, their energies agreed within 0.13 meV per atom in nine of ten, but about one magnetic run in fifty ended in another state."}}, "run_times": {"relaxation_and_ground_state": ["The learned potential PET-MAD, first guess at the structure, which DFT may not use (9 atoms): 13 s on 4 vCPUs (AMD EPYC).", "r²SCAN+rVV10 single point, 2 runs (9 atoms): 8 s (32 k-points, spin-polarised) and 10 s (144 k-points) on 4 vCPUs (AMD EPYC).", "r²SCAN+rVV10 relaxation (9 atoms, 32 k-points, 5 steps): 14 s on 4 vCPUs (AMD EPYC).", "r²SCAN+rVV10 single point with band energies, 2 runs (9 atoms, 36 k-points): 9 s (bands at 3 k-points) and 13 s (bands at 45 k-points) on 4 vCPUs (AMD EPYC).", "Together these used 4.5 vCPU-minutes."]}}